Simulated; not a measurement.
{"subject": "Diffusion of one Mo adatom on Ti(0001) under 3% of biaxial tension", "series": ["Adatoms on Ti(0001) under 3% of biaxial tension, in which the adatom changes", "Mo adatoms on Ti(0001), under strain, in which the biaxial strain changes"], "substrate": "The cell has Ti₆₄ and one adatom, in 11.95 × 11.95 Å at 60°, and is 22.2 Å high. It was cut from the hcp crystal (a = 2.901 Å in PBEsol, and r²SCAN+rVV10's c/a of 1.580), with close-packed rows along x, and its lowest 32 atoms are held. In PBEsol the slab's moments of over 0.3 μB are of both signs. The clean slab was relaxed in each semilocal method, also from one random shake, which found nothing lower by over 0.02 eV. No other reconstruction was tried, whatever the real face does.", "method": {"PBEsol": "Plane-wave PAW in the DFT code, with a cutoff of 420 eV (the middle of a smooth one), 3 × 3 k-points centred on Γ, Gaussian smearing of 0.15 eV extrapolated to zero, and a dipole correction. Spin is collinear, with a free moment. Each site and saddle is converged to 0.03 eV/Å on DFT's own forces, and each saddle's DFT curvature along its path is negative or nearly zero, unless a doubt says otherwise. Forces had an SCF tolerance of 1e-6 eV an atom, which is looser than the default. Each energy had the default, and the program's search for lower electronic states. In a magnetic slab that search keeps the order of the slab's moments.", "r²SCAN+rVV10": "Converged in the same way at its own lattice constant (+0.9%), with a cutoff of 450 eV. PBEsol's points didn't give its barriers, so it had a search of its own, from those paths.", "RPBE": "Converged in the same way at its own lattice constant (+2.3%), with a cutoff of 420 eV. PBEsol's points didn't give its barriers, so it had a search of its own, from those paths.", "search": "The learned potential PET-MAD-S v1.6.0, corrected to this case's 91 PBEsol points, proposed the structures. From 6 unlike places it found 3 sites and traced 3 paths between sites, and 4 exchanges with one surface atom, of which DFT followed the lowest if it came within about 0.6 eV of the hops. Every energy here is DFT's, but which sites a saddle joins, and the stability of each point in other directions, rest on that corrected potential.", "left_out": "The energies have no zero-point or thermal part, and no spin–orbit coupling. The cell is neutral, and the surface has no defects but those named."}, "known_errors": ["No measurement on a strained, capped, alloyed or partly covered metal was compared. Against 87 measured barriers on flat faces, mostly of metals, r²SCAN+rVV10's median error is 26% (0.08 eV), more often too high than too low, which misses our mark of 20%. Between cases that share an adatom or a substrate and differ by over 0.1 eV, it has the right order in 169 of 186 pairs, with a mean error of 47% of the mean difference. The measurements have errors too, and those of different laboratories sometimes differ severalfold. On the 67 that all three have, the median errors are 25% in r²SCAN+rVV10, 26% in PBEsol and 19% in RPBE.", "Against 26 measured adsorption energies of metal atoms, nearly all on metals, r²SCAN+rVV10's median error is 26% (0.53 eV; always guessing the measured median gives 15%), and it binds too strongly in 21. That misses our mark of 10%.", "A harder search from other starts, begun on another potential, was made for 24 random cases of this sort. It changed none of 31 barriers by over 0.03 eV, and 2 more had a value in only one of the searches. Rearranged structures are only met by chance, and it met one over 0.1 eV below the usual search's lowest in 1 of those cases. In one its lowest site was 1.6 eV (20%) higher.", "In 15 random cases on flat metals, two more layers with a finer k-mesh and more vacuum changed barriers by a mean of 0.01 eV (2% of their mean size) and at most 0.03 eV, and adsorption energies by a mean of 0.04 eV (1% or less of their mean size) and at most 0.14 eV. In 1 case the larger cell gave no barrier. In one more the two cells' lowest sites were unlike structures, 2.8 eV apart.", "In 11 random cases on flat metals, a wider cell changed barriers by a mean of 0.01 eV (3% of their mean size) and at most 0.07 eV, and adsorption energies by a mean of 0.04 eV (1% of their mean size) and at most 0.11 eV. In one more the two cells' lowest sites were unlike structures, 1.1 eV apart."], "meanings": "An adsorption energy is from the clean slab and the free atom, and is negative where the atom binds. A barrier for hopping is the highest saddle on the lowest route that was found from the adatom's lowest site to a copy of it, less that site's energy. A structure counts as rearranged, and not as a site, if an atom of the slab has left its place, or if the adatom lies over 2 Å below where it would touch the slab from above (by covalent radii). In an exchange the adatom takes a surface atom's place, and that atom becomes the adatom. Its barrier also counts from the lowest site.", "doubts": ["Some of these results are doubtful; see the notes after them."], "energies_eV": {"barrier for hopping, in the easiest direction": {"PBEsol": 0.215, "r²SCAN+rVV10": 0.102, "RPBE": 0.146}, "barrier for exchange with a surface atom": {"PBEsol": 0.236, "r²SCAN+rVV10": 0.475}, "adsorption energy": {"PBEsol": -5.572, "r²SCAN+rVV10": -3.946, "RPBE": -4.148}, "energy after an exchange, from the adatom's lowest site": {"PBEsol": -0.904}}, "agreement_between_methods": ["The barrier for hopping spans 0.113 eV among these 3 methods, or 73% of their mean size.", "The adsorption energy spans 1.626 eV among these 3 methods, or 36% of their mean size.", "Of the easiest hop and exchange, the easiest hop is lower in PBEsol, r²SCAN+rVV10 and RPBE.", "They agree on the sign of each energy that more than one of them gives."], "rates_per_second": {"about": "At 25, 100, 250 and 400 °C, for crossing one copy of that saddle from the site that its barrier counts from, by transition-state theory with no tunnelling or recrossing. Every method takes PBEsol's prefactors, which treat the adatom alone, on a held slab, as a quantum harmonic oscillator. The prefactors haven't been checked against measurements, and an error of 0.1 eV in a barrier changes a rate 49-fold at 25 °C and 5.6-fold at 400 °C.", "hopping, in the easiest direction": {"prefactor": "1.8e12, 1.8e12, 1.8e12, 1.8e12 (from vibrations of 2.2, 2.2 and 5.7 THz at the site, and 2.9 and 5.3 THz across the saddle)", "note": "The barrier is under 3 kT from 250 °C in r²SCAN+rVV10, and from 400 °C in RPBE. The motion is then no longer by separate hops, and the rate is only a scale.", "PBEsol": "4.1e8, 2.2e9, 1.5e10, 4.4e10", "r²SCAN+rVV10": "3.4e10, 7.5e10, 1.8e11, 3.1e11", "RPBE": "6.1e9, 1.9e10, 7.0e10, 1.4e11", "fastest_over_slowest": "81, 34, 12, 7"}, "exchange with a surface atom": {"prefactor": "1.8e12, 1.8e12, 1.8e12, 1.8e12 (assumed to be that for hopping in the easiest direction, so these rates may be tenfold off or more)", "PBEsol": "1.8e8, 1.2e9, 9.5e9, 3.0e10", "r²SCAN+rVV10": "1.7e4, 6.8e5, 4.7e7, 4.9e8", "RPBE": "1.1e4, 4.9e5, 3.7e7, 4.1e8", "fastest_over_slowest": "1.7e4, 2.4e3, 2.6e2, 74"}}, "routes_in_PBEsol": {"barrier for hopping, in the easiest direction": "Routes of this height span the whole plane. On the corrected potential one of them has 1 move, of 3.0 Å, and advances by (-3.0, 0.0) Å.", "barrier for exchange with a surface atom": "On the corrected potential the Ti atom that is pushed out ends 2.2 Å from where the adatom was."}, "sites_and_saddles_in_PBEsol": {"lowest site": {"place": "an fcc hollow (above no atom of the second layer)", "nearest_neighbours_A": "3 Ti at 2.35", "height_over_the_clean_slab's_outermost_atom_A": 1.49, "most_displaced_atom_of_the_slab": "Ti, by 0.22 Å", "adatom's_Hirshfeld_moment_muB_along_the_top_layer's": 0.0, "change_in_the_work_function_eV": -0.12, "atoms_around_the_adatom_A": "Mo 0.00 0.00 0.00; Ti 0.00 -1.69 -1.63; Ti -1.47 0.85 -1.63; Ti 1.47 0.85 -1.63; Ti -2.82 -1.63 -1.38; Ti 2.83 -1.63 -1.38; Ti 0.00 3.26 -1.38; Ti -1.54 -0.88 -3.71; Ti 1.54 -0.88 -3.71; Ti 0.00 1.78 -3.71"}, "saddle of the hop": {"energy_over_the_lowest_site_eV": 0.215, "place": "0.5 Å from an hcp hollow (above an atom of the second layer)", "nearest_neighbours_A": "1 Ti at 2.28, 2 Ti at 2.45", "height_over_the_clean_slab's_outermost_atom_A": 1.42, "most_displaced_atom_of_the_slab": "Ti, by 0.41 Å", "adatom's_Hirshfeld_moment_muB_along_the_top_layer's": -0.01, "change_in_the_work_function_eV": -0.12, "adatom's_rough_share_of_the_motion_along_the_path": 0.53, "atoms_around_the_adatom_A": "Mo 0.00 0.00 0.00; Ti 0.00 1.38 -1.81; Ti -1.43 -1.39 -1.42; Ti 1.44 -1.39 -1.42; Ti 2.76 1.19 -1.27; Ti -2.76 1.19 -1.27; Ti 0.00 -0.56 -3.65"}, "saddle of the exchange": {"energy_over_the_lowest_site_eV": 0.236, "nearest_neighbours_A": "1 Ti at 2.31, 1 Ti at 2.32, 1 Ti at 2.52, 1 Ti at 2.63", "height_over_the_clean_slab's_outermost_atom_A": 1.26, "most_displaced_atom_of_the_slab": "Ti, by 0.47 Å", "adatom's_Hirshfeld_moment_muB_along_the_top_layer's": 0.0, "change_in_the_work_function_eV": -0.09, "adatom's_rough_share_of_the_motion_along_the_path": 0.16, "atoms_around_the_adatom_A": "Mo 0.00 0.00 0.00; Ti 1.15 -1.65 -1.13; Ti -0.75 1.52 -1.59; Ti -1.87 -1.27 -1.10; Ti 2.07 1.05 -1.24; Ti -0.33 -0.52 -3.28; Ti -3.61 1.32 -1.20; Ti 1.02 3.83 -1.24"}, "end of the exchange": {"energy_over_the_lowest_site_eV": -0.904, "nearest_neighbours_A": "1 Ti at 2.25, 1 Ti at 2.49, 2 Ti at 2.70", "height_over_the_clean_slab's_outermost_atom_A": -0.31, "most_displaced_atom_of_the_slab": "Ti, by 1.85 Å, with its neighbours 1 Mo at 2.25 Å", "place": "in the place of the atom that it pushed out", "adatom's_Hirshfeld_moment_muB_along_the_top_layer's": 0.02, "change_in_the_work_function_eV": -0.38, "atoms_around_the_adatom_A": "Mo 0.00 0.00 0.00; Ti 0.93 -0.54 1.98; Ti -1.45 0.84 -1.85; Ti 0.27 -1.88 -1.93; Ti 1.76 0.71 -1.93; Ti -1.11 -2.55 0.41; Ti 1.66 2.23 0.41; Ti -2.84 -0.08 0.43; Ti -1.35 2.50 0.43; Ti 1.70 -2.56 0.23; Ti 3.06 -0.19 0.23; Ti -2.64 -1.78 -1.73; Ti 0.22 3.17 -1.73; Ti 0.23 -0.13 -4.11"}}, "in_the_other_searches": {"r²SCAN+rVV10": {"lowest site": {"place": "a bridge", "nearest_neighbours_A": "2 Ti at 2.39, 1 Ti at 2.80", "size_of_the_adatom's_moment_muB": 1.58}, "saddle of the easiest hop": {"place": "0.8 Å from the site atop an atom", "nearest_neighbours_A": "1 Ti at 2.23", "size_of_the_adatom's_moment_muB": 1.88}}, "RPBE": {"lowest site": {"place": "0.4 Å from a bridge", "nearest_neighbours_A": "2 Ti at 2.36, 1 Ti at 2.59", "size_of_the_adatom's_moment_muB": 0.16}, "saddle of the easiest hop": {"place": "0.4 Å from an hcp hollow (above an atom of the second layer)", "nearest_neighbours_A": "1 Ti at 2.33, 2 Ti at 2.51", "size_of_the_adatom's_moment_muB": 0.13}}}, "clean_surface": {"work_function_eV": {"PBEsol": 4.32, "r²SCAN+rVV10": 3.99, "RPBE": 3.9}, "top_layer's_d_band_centre_from_the_Fermi_level_eV": {"PBEsol": {"Ti": 1.0}}, "largest_Hirshfeld_moment_of_an_atom_muB": {"PBEsol": 0.96, "r²SCAN+rVV10": 1.79, "RPBE": 1.29}}, "free_atom": {"moment_muB": {"PBEsol": 6.0, "r²SCAN+rVV10": 6.0, "RPBE": 6.0}}, "notes_on_the_results": {"doubts": ["The search in r²SCAN+rVV10 ended with a site or path that DFT hadn't converged and that might change a barrier.", "The separate search in r²SCAN+rVV10 gave a lower barrier for hopping in the easiest direction. Its saddle isn't quite PBEsol's, so the difference may be a missed path's, and not the functional's.", "The methods give the adatom unlike spins at its lowest site, with 0.0 μB in PBEsol, 1.6 μB in r²SCAN+rVV10 and 0.2 μB in RPBE."]}, "run_times": ["r²SCAN+rVV10 relaxation of a bulk metal in the DFT code (2 atoms): 12 s on 8 vCPUs (AMD EPYC).", "r²SCAN+rVV10 relaxation of a clean slab (64 atoms): 1,279 s on 16 vCPUs (AMD EPYC).", "PBEsol relaxation of a bulk metal in the DFT code (2 atoms): 9 s on 8 vCPUs (AMD EPYC).", "PBEsol relaxation of a clean slab, 2 runs (64 atoms): 198 to 761 s each on 16 vCPUs (Intel Xeon).", "search for sites and paths on the learned potential PET-MAD-S v1.6.0 (65 atoms): 223 s on 8 vCPUs (AMD EPYC).", "PBEsol single points that steer the search in the DFT code, 11 runs (65 atoms): 344 to 3,419 s each on 16 vCPUs (AMD EPYC, AMD EPYC 9755, Intel Xeon, Intel Xeon 6975P-C).", "search for sites and paths on the learned potential PET-MAD-S v1.6.0, corrected to the DFT points so far, 36 runs (65 atoms): 252 to 834 s each on 8 vCPUs (AMD EPYC, Intel Xeon).", "PBEsol points that settle a minimum, and its search for lower states, in the DFT code, 3 runs (65 atoms): 1,066 to 1,513 s each on 16 vCPUs (AMD EPYC, Intel Xeon).", "PBEsol points that settle a saddle, and its search for lower states, in the DFT code, 6 runs (65 atoms): 1,473 to 5,077 s each on 16 vCPUs (Intel Xeon, Intel Xeon Platinum 8488C).", "PBEsol single point of a clean slab, with the search for lower states, in the DFT code (64 atoms): 984 s on 16 vCPUs (AMD EPYC 9755).", "PBEsol states of a free atom in the DFT code (1 atoms): 10 s on 8 vCPUs (AMD EPYC).", "PBEsol single points for the adatom's vibrations in the DFT code, 2 runs (65 atoms): 739 to 893 s each on 16 vCPUs (Intel Xeon, Intel Xeon 6975P-C).", "r²SCAN+rVV10 single point of a clean slab, with the search for lower states, in the DFT code (64 atoms): 463 s on 16 vCPUs (AMD EPYC).", "r²SCAN+rVV10 states of a free atom in the DFT code (1 atoms): 25 s on 8 vCPUs (AMD EPYC).", "r²SCAN+rVV10 points that settle a minimum, and its search for lower states, in the DFT code, 4 runs (65 atoms): 1,443 to 3,351 s each on 16 vCPUs (AMD EPYC 9755, Intel Xeon).", "r²SCAN+rVV10 points that settle a saddle, and its search for lower states, in the DFT code, 8 runs (65 atoms): 1,561 to 3,003 s each on 16 vCPUs (AMD EPYC, AMD EPYC 9755, Intel Xeon, Intel Xeon 6975P-C).", "r²SCAN+rVV10 single points that steer the search in the DFT code, 7 runs (65 atoms): 335 to 5,775 s each on 16 vCPUs (AMD EPYC, Intel Xeon, Intel Xeon 6975P-C).", "r²SCAN+rVV10 points that settle a saddle, and its search for lower states, in the DFT code, 9 runs (65 atoms): 73 to 167 s each on one H100.", "RPBE relaxation of a bulk metal in the DFT code (2 atoms): 9 s on 8 vCPUs (AMD EPYC).", "RPBE relaxation of a clean slab, 2 runs (64 atoms): 195 to 349 s each on 16 vCPUs (AMD EPYC, AMD EPYC 9755).", "RPBE single point of a clean slab, with the search for lower states, in the DFT code (64 atoms): 366 s on 16 vCPUs (AMD EPYC).", "RPBE states of a free atom in the DFT code (1 atoms): 9 s on 8 vCPUs (AMD EPYC).", "RPBE points that settle a minimum, and its search for lower states, in the DFT code (65 atoms): 1,858 s on 16 vCPUs (Intel Xeon).", "RPBE points that settle a saddle, and its search for lower states, in the DFT code, 2 runs (65 atoms): 1,340 to 2,367 s each on 16 vCPUs (Intel Xeon, Intel Xeon 6975P-C).", "PBEsol points that settle a saddle, and its search for lower states, in the DFT code, 5 runs (65 atoms): 67 to 99 s each on one H100.", "r²SCAN+rVV10 single points that steer the search in the DFT code, 3 runs (65 atoms): 29 to 66 s each on one H100.", "r²SCAN+rVV10 points that settle a minimum, and its search for lower states, in the DFT code, 2 runs (65 atoms): 83 to 144 s each on one H100.", "RPBE points that settle a saddle, and its search for lower states, in the DFT code, 9 runs (65 atoms): 59 to 125 s each on one H100.", "RPBE single points that steer the search in the DFT code, 4 runs (65 atoms): 18 to 31 s each on one H100.", "RPBE points that settle a minimum, and its search for lower states, in the DFT code, 2 runs (65 atoms): 45 to 90 s each on one H100.", "PBEsol points that settle a minimum, and its search for lower states, in the DFT code (65 atoms): 99 s on one H100."]}